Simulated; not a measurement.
{"formula": "Mg14CdZnO16", "space_group": "Pmmm", "property": "phonon spectrum", "method": {"name": "harmonic phonons by finite displacements in r²SCAN", "program": "The DFT code for the forces and phonopy 4.13 for the interpolation, with our own scripts for the force constants and sums", "known_error": "In our tests of r²SCAN on insulators without moments, the highest optical frequency at Γ, without any longitudinal shift, was typically 1.3% from the measured one (91 crystals) and the entropy at 298 K 1.2% (62), with nine in ten within about 6 and 4%, but one soft polar mode was 30% too low."}, "notes": ["The force constants are from frozen waves at 8 distinct wavevectors, on a superlattice that is at least 8 Å across.", "The LO–TO splitting is from Born charges and ε∞ found by perturbation theory with r²SCAN.", "The optical frequencies at Γ are without the shift of the longitudinal modes.", "On a superlattice under 10 Å across the displacements may be off by 5% or more, since it has few of the long waves on which they rest.", "The sums over the modes are given whether or not the crystal survives to each temperature, and leave out anharmonicity and thermal expansion.", "But for a few atoms, the crystal's cell is nearly 16 copies of a smaller one.", "The smaller cell's bands and phonon branches are folded into this one's zone, so a gap may be direct, or a state or mode lie at Γ, only by that folding.", "An instability between the calculated wavevectors could be missed, as could a weak one to a uniform strain.", "The Debye temperature is that of a Debye spectrum with the same mean frequency, and can lie far from the usual one, which rests on the sound waves.", "The dispersion's lines are in the reciprocal axes of the conventional cell, and run from Γ up to the wave that doubles the primitive cell. A point with * is interpolated, which is least sure for the lowest branches, and can make a real mode imaginary. At ζ = 0 the longitudinal modes have their shift for that direction. On a superlattice under 10 Å across, a low mode with * can be off by half or more, as one was in our test of HfVGe. Only the lowest and the highest modes are listed, and … stands for the rest.", "Wavevectors q are in the reciprocal axes of the conventional cell.", "The remaining notes are on the crystal's structure and ground state.", "The gap in r²SCAN is typically 20 to 30% too narrow, by our tests."], "values": {"has_imaginary_modes": false, "highest_frequency_cm-1": 710, "optical_frequencies_at_gamma_cm-1": [125, 129, 139, 153, 167, 208, 210, 210, 213, 213, 241, 242, 246, 249, 250, 250, 277, 278, 280, 281, 289, 295, 306, 307, 307, 309, 312, 313, 319, 325, 326, 326, 327, 330, 331, 335, 344, 352, 357, 358, 358, 360, 364, 367, 368, 368, 373, 375, 377, 378, 380, 383, 390, 392, 393, 399, 400, 404, 404, 407, 409, 411, 414, 416, 418, 419, 429, 439, 444, 447, 453, 453, 460, 467, 472, 472, 473, 477, 482, 512, 518, 526, 543, 565, 565, 574, 575, 595, 600, 604, 634, 641, 647], "highest_longitudinal_frequency_at_gamma_cm-1": 709, "frequencies_at_zone_boundary_cm-1": {"q = (0, 0, 1/2)": [92, 93, 113, 114, 132, 139, 140, 166, 181, 194, 208, 209, 213, 224, 245, 245, 248, 252, 259, 268, 270, 282, 284, 287, 294, 299, 303, 305, 309, 311, 313, 314, 324, 325, 330, 331, 341, 344, 345, 349, 350, 350, 356, 359, 368, 368, 372, 374, 375, 382, 383, 383, 385, 385, 388, 390, 395, 396, 397, 397, 399, 399, 402, 404, 408, 419, 419, 428, 434, 436, 437, 439, 449, 450, 454, 461, 468, 472, 497, 497, 500, 510, 517, 519, 521, 527, 543, 555, 578, 585, 608, 614, 647, 649, 657, 703], "q = (0, 1/2, 0)": [94, 98, 104, 105, 141, 161, 163, 164, 174, 178, 179, 202, 218, 229, 246, 247, 251, 255, 258, 262, 273, 281, 284, 293, 296, 297, 298, 302, 303, 310, 318, 322, 324, 327, 327, 337, 337, 343, 344, 345, 348, 354, 354, 359, 361, 365, 376, 378, 381, 381, 384, 384, 386, 386, 388, 390, 391, 391, 395, 396, 397, 402, 404, 404, 411, 414, 417, 426, 430, 436, 442, 442, 447, 452, 456, 459, 464, 476, 477, 501, 507, 512, 515, 518, 522, 541, 542, 567, 575, 595, 602, 620, 647, 647, 663, 681], "q = (0, 1/2, 1/2)": [108, 118, 120, 123, 132, 136, 170, 171, 172, 173, 178, 217, 222, 222, 242, 246, 252, 260, 273, 275, 278, 278, 283, 284, 288, 289, 293, 295, 295, 296, 299, 301, 314, 319, 333, 343, 343, 344, 348, 348, 359, 360, 362, 364, 366, 368, 369, 375, 376, 378, 378, 383, 386, 389, 391, 393, 393, 398, 399, 403, 403, 404, 407, 409, 413, 414, 415, 424, 425, 428, 428, 431, 434, 435, 453, 466, 488, 492, 495, 506, 506, 506, 518, 520, 520, 524, 545, 560, 560, 564, 588, 647, 648, 666, 668, 696], "q = (1/2, 0, 0)": [128, 129, 136, 173, 203, 208, 209, 214, 237, 238, 241, 242, 245, 249, 249, 252, 254, 256, 257, 258, 260, 272, 293, 295, 297, 302, 302, 306, 307, 310, 311, 312, 316, 318, 319, 322, 326, 328, 328, 330, 333, 336, 337, 340, 341, 343, 348, 361, 361, 364, 368, 369, 371, 373, 377, 382, 393, 399, 400, 400, 405, 406, 406, 414, 417, 427, 429, 430, 436, 437, 439, 470, 471, 471, 477, 479, 493, 496, 510, 533, 538, 544, 553, 554, 554, 560, 565, 566, 571, 572, 572, 582, 594, 608, 617, 686], "q = (1/2, 0, 1/2)": [131, 133, 137, 171, 206, 208, 209, 219, 237, 243, 245, 247, 248, 250, 250, 251, 251, 253, 257, 264, 270, 271, 274, 274, 278, 282, 286, 301, 302, 307, 309, 313, 318, 323, 324, 327, 332, 334, 334, 338, 338, 341, 349, 350, 352, 354, 355, 360, 360, 364, 366, 376, 379, 380, 382, 384, 389, 392, 400, 402, 405, 405, 413, 419, 422, 423, 428, 430, 439, 455, 455, 456, 459, 467, 468, 480, 481, 487, 494, 509, 511, 532, 544, 549, 560, 561, 570, 570, 572, 576, 578, 588, 604, 618, 622, 694], "q = (1/2, 1/2, 0)": [133, 135, 136, 173, 192, 208, 217, 221, 231, 240, 244, 246, 248, 248, 249, 251, 251, 262, 263, 266, 270, 274, 275, 276, 277, 278, 279, 287, 303, 307, 316, 317, 320, 324, 330, 331, 333, 335, 335, 339, 341, 341, 344, 348, 348, 350, 357, 361, 366, 372, 374, 375, 380, 381, 384, 387, 389, 391, 392, 395, 396, 398, 406, 412, 415, 424, 440, 444, 447, 451, 453, 460, 461, 466, 469, 473, 478, 482, 501, 502, 513, 517, 538, 548, 563, 563, 564, 573, 576, 576, 596, 598, 598, 619, 619, 689], "q = (1/2, 1/2, 1/2)": [134, 135, 135, 173, 195, 212, 226, 226, 227, 228, 233, 233, 234, 236, 240, 246, 248, 253, 258, 263, 265, 265, 274, 275, 286, 296, 296, 304, 305, 313, 315, 316, 318, 319, 326, 330, 334, 337, 344, 350, 351, 356, 356, 357, 358, 360, 366, 366, 368, 371, 373, 374, 376, 386, 387, 389, 393, 397, 397, 400, 403, 403, 404, 405, 409, 410, 411, 440, 445, 447, 453, 455, 457, 457, 461, 464, 471, 474, 508, 513, 516, 522, 523, 537, 544, 546, 553, 568, 581, 588, 604, 606, 607, 624, 627, 698]}, "dispersion_cm-1": {"(ζ, 0, 0)": {"ζ = 0": [0, 0, 0, 126, 129, 139, 155, 167, 208, 210, 210, 213, 213, 241, 242, 247, 250, "…", 603, 604, 634, 641, 708], "ζ = 1/4*": [99, 100, 134, 149, 160, 163, 169, 181, 204, 218, 223, 231, 247, 247, 248, "…", 597, 601, 626, 646, 699], "ζ = 1/2": [128, 129, 136, 173, 203, 208, 209, 214, 237, 238, 241, 242, 245, 249, 249, "…", 582, 594, 608, 617, 686]}, "(0, ζ, 0)": {"ζ = 0": [0, 0, 0, 125, 129, 140, 153, 167, 208, 210, 210, 213, 213, 241, 242, 246, 249, "…", 604, 634, 641, 647, 694], "ζ = 1/4*": [55, 55, 82, 122, 124, 147, 155, 165, 192, 194, 204, 214, 221, 234, 236, "…", 616, 643, 647, 649, 689], "ζ = 1/2": [94, 98, 104, 105, 141, 161, 163, 164, 174, 178, 179, 202, 218, 229, 246, "…", 620, 647, 647, 663, 681]}, "(0, 0, ζ)": {"ζ = 0": [0, 0, 0, 125, 129, 139, 153, 173, 208, 210, 210, 213, 213, 241, 242, 246, 249, "…", 604, 634, 641, 647, 709], "ζ = 1/4*": [54, 55, 80, 125, 131, 133, 147, 174, 192, 200, 208, 219, 221, 231, 240, "…", 610, 642, 647, 649, 707], "ζ = 1/2": [92, 93, 113, 114, 132, 139, 140, 166, 181, 194, 208, 209, 213, 224, 245, "…", 614, 647, 649, 657, 703]}}, "density_of_states": {"bin_width_cm-1": 40, "percent_of_modes": [0, 0, 1, 4, 3, 5, 10, 11, 12, 15, 12, 7, 4, 6, 5, 2, 1, 1]}, "mean_frequency_cm-1": 373, "mean_frequency_by_element_cm-1": {"Mg": 335, "Cd": 174, "Zn": 192, "O": 431}, "debye_temperature_of_the_mean_frequency_K": 716, "widest_gap_cm-1": 13, "branch_groups": [{"branches": 95, "range_cm-1": [0, 668], "kinetic_energy_percent": {"O": 50, "Mg": 44}}, {"branches": 1, "range_cm-1": [681, 710], "kinetic_energy_percent": {"O": 82, "Mg": 16}}], "zero_point_energy_meV_per_atom": 69.4, "vibrational_free_energy_meV_per_atom": {"50 K": 69, "100 K": 69, "200 K": 64, "298 K": 51, "600 K": -22, "1000 K": -175}, "vibrational_entropy_J_per_K_mol_atoms": {"50 K": 0.3, "100 K": 2.0, "200 K": 8.6, "298 K": 15.3, "600 K": 30.3, "1000 K": 42.5}, "isochoric_heat_capacity_J_per_K_mol_atoms": {"50 K": 0.9, "100 K": 5.1, "200 K": 14.3, "298 K": 19.0, "600 K": 23.2, "1000 K": 24.3}, "isochoric_specific_heat_at_298_K_J_per_g_K": 0.784, "mean_on_site_force_constant_N_per_m": {"Mg": 176, "Cd": 263, "Zn": 173, "O": 187}, "rms_displacement_along_one_axis_at_298_K_Å": {"Mg": 0.066, "Cd": 0.059, "Zn": 0.068, "O": 0.066}, "rms_displacement_along_one_axis_at_0_K_Å": {"Mg": 0.048, "Cd": 0.032, "Zn": 0.039, "O": 0.052}, "rms_displacement_by_axis_at_298_K_Å": {"Mg": {"a": 0.067, "b": 0.066, "c": 0.065}, "Cd": {"a": 0.054, "b": 0.061, "c": 0.062}, "Zn": {"a": 0.069, "b": 0.057, "c": 0.078}, "O": {"a": 0.066, "b": 0.066, "c": 0.066}}}, "structure": {"cell": {"a": 4.261, "b": 8.492, "c": 8.517}, "sites": [["Mg", "1a", 0, 0, 0], ["Mg", "1e", 0, 0.5, 0], ["Mg", "2o", 0.5, 0.2507, 0], ["Mg", "2p", 0.5, 0.2558, 0.5], ["Mg", "2s", 0.5, 0, 0.2448], ["Mg", "2t", 0.5, 0.5, 0.2494], ["Mg", "4u", 0, 0.2529, 0.2471], ["Cd", "1c", 0, 0, 0.5], ["Zn", "1g", 0, 0.5, 0.5], ["O", "1b", 0.5, 0, 0], ["O", "1d", 0.5, 0, 0.5], ["O", "1f", 0.5, 0.5, 0], ["O", "1h", 0.5, 0.5, 0.5], ["O", "2m", 0, 0.2517, 0], ["O", "2n", 0, 0.264, 0.5], ["O", "2q", 0, 0, 0.2352], ["O", "2r", 0, 0.5, 0.2429], ["O", "4v", 0.5, 0.2497, 0.251]], "relaxed_in": "r²SCAN", "starting_structure": "a calculated one from the Alexandria database"}, "ground_state": {"method": "r²SCAN", "program": "dft", "energy_above_hull_meV_per_atom": 37, "magnetic_order": "none"}, "notes_on_the_results": {"notes": ["The zone's boundary is listed only where a wave doubles the cell. The softest mode there has 51% of its kinetic energy on Cd, 18% on Mg, 16% on O and 14% on Zn, and moves the atoms mostly along a. Cd moves furthest."]}, "run_times": {"this_property": ["r²SCAN single point (32 atoms, 64 k-points): 38 s on 4 vCPUs (AMD EPYC).", "r²SCAN single point, 144 runs: from 14 s (32 atoms, 64 k-points) to 1.8 min (64 atoms, 32 k-points) on 16 vCPUs, summing to 84 min.", "r²SCAN DFPT permittivity and Born charges with their ground state (32 atoms, 32 k-points, further k-points of its own for the field's response): 27 s on 16 vCPUs (AMD EPYC).", "phonopy, phonon spectrum and thermal properties from given force constants (32 atoms): 17 s on 4 vCPUs (Intel Xeon).", "phonopy, phonon density of states from given force constants (32 atoms): 3 s on 4 vCPUs (Intel Xeon).", "phonopy, phonon dispersion from given force constants (32 atoms): 2 s on 4 vCPUs (Intel Xeon).", "Together these used 23 vCPU-hours."]}}